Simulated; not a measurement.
{"series": "Oxygen vacancies in amorphous Al–Sn–Zn oxide (Al:Sn:Zn = 1:2:4)", "what_changes": "the site, named by the metals about the O that was taken out", "about": "These values are gathered from the members' own records, and the series may have further members that aren't given here. A pair of members is compared in the methods that have both. The methods disagree on it if two put it in opposite orders, each by more than any stated margin, and it's otherwise too close to tell if one is within that margin. Signs are counted likewise. A percentage is null where the mean size is within the margin. Agreement between methods doesn't show that they're right.", "quantities": [{"quantity": "the level (+2/0) from the conduction edge, in eV", "methods_and_checks": ["Plane-wave PAW DFT, in periodic amorphous cells of 52 to 72 metal atoms that a learned potential quenched and r²SCAN relaxed. r²SCAN found the structures, and the hybrids are single points there. DD-PBE0 has 1/ε∞ of exact exchange, and HISS is a double range-separated hybrid. \"HSE06, relaxed\" is no single point, but has each structure converged again in HSE06. At each charge DFT relaxed starting structures about the site, and for a full shell that stayed there a learned potential proposed more. The lowest form at the site was taken, which needn't be the lowest in the cell. Where hops were searched, it then settled, step by step, into any lower minimum that it reaches with its electrons kept, either over less than 0.2 eV or, if that minimum is no hop away, by a way no higher than its lowest hop. Values are for the settled form unless they say otherwise. A vacancy lies at that O site of the perfect film which is left over when all O are matched to those by the least movement, so it can move while trapped electrons stay on some of the same metals. An ionised one often settles at another site, and its main level then includes that move. Annealing, which wasn't done, would let an ionised one find lower sites and the glass close up further about it, and so raise its levels. Where no other start held two electrons, some moved metals or an O by 1 to 3 Å to make room for them, and how fast such a form arises is unknown. A formation energy has the Fermi level at the conduction edge, counts O from ½O₂ and H from ½H₂ at rest, and has Kumagai and Oba's correction for a charge's images. A level (q/q′) is the Fermi level at which those charges tie. Levels are counted from the same method's conduction edge in the perfect cell, with its atoms at rest, so a negative one is in the gap and a positive one in the band. A site that has no such form, as one that traps nothing, has no value. A random sample of defects was repeated, across some tens of amorphous oxides of In or Sn with various other cations. From each method's conduction edge, 136 levels lay on average 0.53 eV higher in r²SCAN than in the RPA with G₀W₀'s edge, and 0.38 higher in HSE06 (20 and 14% of G₀W₀'s gap). DD-PBE0's and HISS's differed from the RPA's by 2 and 4% of it (root mean squares), though their gaps are 19 and 23% wider. None of those was a one-electron level, or that of a hydroxyl's own search. Shallow forms may ionise in a larger cell. Nothing that this method gives for defects in this film has been checked against measurements. Against six measured amorphous oxides with Sn or Mg, HSE06's gaps were on average 31% too narrow, and HISS's and DD-PBE0's 12 and 15% off (root mean squares). What follows is of the same method in oxides of In, Ga and Zn alone. We found no measured thermodynamic level or formation energy of this defect in an amorphous film, so those and their trends with composition are unchecked. In crystalline ZnO, each method makes the vacancy deep, with no stable +1 charge, as is observed. Its filled level's depth there was 32% (1.0 eV) less than its absorption peak's energy in HSE06, which misses our bar of 0.8 eV, and 9 to 11% less in DD-PBE0 and HISS. With no bar set, 53 neutral vacancies' filled levels in amorphous InGaZnO₄ were compared with the mean optical depths of states in two sorts of transistor, which were put down to vacancies only by comparison with DFT. On average HSE06's were 17 and 31% too shallow, DD-PBE0's 36 and 13% too deep, and HISS's within 15%. HSE06's gap of amorphous InGaZnO₄ is 21% under measured ones, and DD-PBE0's and HISS's are 8 to 9% over."], "members": [{"member": "cell 1, site 70 (Sn2Zn)", "r²SCAN": 0.18, "HSE06": -0.03, "DD-PBE0": -0.48, "HISS": -0.38, "HSE06, relaxed": -0.06}, {"member": "cell 1, site 97 (AlSnZn)", "r²SCAN": 0.36, "HSE06": 0.17, "DD-PBE0": -0.27, "HISS": -0.09, "HSE06, relaxed": 0.12}, {"member": "cell 2, site 161 (SnZn2)", "r²SCAN": 0.15, "HSE06": -0.09, "DD-PBE0": -0.52, "HISS": -0.38, "HSE06, relaxed": -0.15}, {"member": "cell 2, site 76 (AlSnZn2)", "r²SCAN": 0.09, "HSE06": -0.09, "HISS": -0.29, "HSE06, relaxed": -0.14}, {"member": "cell 3, site 139 (Sn2Zn)", "r²SCAN": -0.39, "HSE06": -0.64, "DD-PBE0": -1.08, "HISS": -0.93, "HSE06, relaxed": -0.68}, {"member": "cell 3, site 76 (Sn3Zn)", "r²SCAN": -0.23, "HSE06": -0.46, "DD-PBE0": -0.89, "HISS": -0.75}, {"member": "cell 4, site 122 (SnZn3)", "note": "Its defect led to a lower form of the cell.", "r²SCAN": 0.17, "HSE06": -0.02, "DD-PBE0": -0.45, "HISS": -0.28, "HSE06, relaxed": -0.06}, {"member": "cell 4, site 123 (Sn2Zn)", "HSE06": -0.71, "DD-PBE0": -1.16, "HISS": -1.06, "HSE06, relaxed": -0.74}, {"member": "cell 5, site 86 (SnZn3)", "r²SCAN": -0.65, "HSE06": -0.91, "DD-PBE0": -1.36, "HISS": -1.31, "HSE06, relaxed": -0.95}, {"member": "cell 5, site 91 (Zn4)", "r²SCAN": 0.17, "HSE06": -0.11, "DD-PBE0": -0.58, "HISS": -0.56, "HSE06, relaxed": -0.12}, {"member": "cell 6, site 154 (SnZn3)", "r²SCAN": -0.07, "HSE06": -0.28, "DD-PBE0": -0.72, "HISS": -0.62, "HSE06, relaxed": -0.31}, {"member": "cell 6, site 159 (SnZn3)", "r²SCAN": -0.05, "HSE06": -0.27, "DD-PBE0": -0.7, "HISS": -0.6, "HSE06, relaxed": -0.32}]}, {"quantity": "the level (+2/0) from the conduction edge once each charge has made the most downhill of its lowest few hops, if any, in eV", "methods_and_checks": ["Plane-wave PAW DFT, in periodic amorphous cells of 52 to 72 metal atoms that a learned potential quenched and r²SCAN relaxed. r²SCAN found the structures, and the hybrids are single points there. DD-PBE0 has 1/ε∞ of exact exchange, and HISS is a double range-separated hybrid. \"HSE06, relaxed\" is no single point, but has each structure converged again in HSE06. At each charge DFT relaxed starting structures about the site, and for a full shell that stayed there a learned potential proposed more. The lowest form at the site was taken, which needn't be the lowest in the cell. Where hops were searched, it then settled, step by step, into any lower minimum that it reaches with its electrons kept, either over less than 0.2 eV or, if that minimum is no hop away, by a way no higher than its lowest hop. Values are for the settled form unless they say otherwise. A vacancy lies at that O site of the perfect film which is left over when all O are matched to those by the least movement, so it can move while trapped electrons stay on some of the same metals. An ionised one often settles at another site, and its main level then includes that move. Annealing, which wasn't done, would let an ionised one find lower sites and the glass close up further about it, and so raise its levels. Where no other start held two electrons, some moved metals or an O by 1 to 3 Å to make room for them, and how fast such a form arises is unknown. A formation energy has the Fermi level at the conduction edge, counts O from ½O₂ and H from ½H₂ at rest, and has Kumagai and Oba's correction for a charge's images. A level (q/q′) is the Fermi level at which those charges tie. Levels are counted from the same method's conduction edge in the perfect cell, with its atoms at rest, so a negative one is in the gap and a positive one in the band. A site that has no such form, as one that traps nothing, has no value. A random sample of defects was repeated, across some tens of amorphous oxides of In or Sn with various other cations. From each method's conduction edge, 136 levels lay on average 0.53 eV higher in r²SCAN than in the RPA with G₀W₀'s edge, and 0.38 higher in HSE06 (20 and 14% of G₀W₀'s gap). DD-PBE0's and HISS's differed from the RPA's by 2 and 4% of it (root mean squares), though their gaps are 19 and 23% wider. None of those was a one-electron level, or that of a hydroxyl's own search. Shallow forms may ionise in a larger cell. Nothing that this method gives for defects in this film has been checked against measurements. Against six measured amorphous oxides with Sn or Mg, HSE06's gaps were on average 31% too narrow, and HISS's and DD-PBE0's 12 and 15% off (root mean squares). What follows is of the same method in oxides of In, Ga and Zn alone. We found no measured thermodynamic level or formation energy of this defect in an amorphous film, so those and their trends with composition are unchecked. In crystalline ZnO, each method makes the vacancy deep, with no stable +1 charge, as is observed. Its filled level's depth there was 32% (1.0 eV) less than its absorption peak's energy in HSE06, which misses our bar of 0.8 eV, and 9 to 11% less in DD-PBE0 and HISS. With no bar set, 53 neutral vacancies' filled levels in amorphous InGaZnO₄ were compared with the mean optical depths of states in two sorts of transistor, which were put down to vacancies only by comparison with DFT. On average HSE06's were 17 and 31% too shallow, DD-PBE0's 36 and 13% too deep, and HISS's within 15%. HSE06's gap of amorphous InGaZnO₄ is 21% under measured ones, and DD-PBE0's and HISS's are 8 to 9% over."], "members": [{"member": "cell 1, site 70 (Sn2Zn)", "r²SCAN": 0.18, "HSE06": -0.03, "DD-PBE0": -0.48, "HISS": -0.38, "HSE06, relaxed": -0.06}, {"member": "cell 1, site 97 (AlSnZn)", "r²SCAN": 0.34, "HSE06": 0.11, "DD-PBE0": -0.34, "HISS": -0.23}, {"member": "cell 2, site 161 (SnZn2)", "r²SCAN": 0.15, "HSE06": -0.09, "DD-PBE0": -0.52, "HISS": -0.38, "HSE06, relaxed": -0.15}, {"member": "cell 2, site 76 (AlSnZn2)", "r²SCAN": 0.09, "HSE06": -0.09, "HISS": -0.29, "HSE06, relaxed": -0.14}, {"member": "cell 3, site 139 (Sn2Zn)", "r²SCAN": -0.12, "HSE06": -0.32, "DD-PBE0": -0.76, "HISS": -0.63, "HSE06, relaxed": -0.36}, {"member": "cell 3, site 76 (Sn3Zn)", "r²SCAN": 0.22, "HSE06": -0.01, "DD-PBE0": -0.45, "HISS": -0.37, "HSE06, relaxed": -0.05}, {"member": "cell 4, site 122 (SnZn3)", "note": "Its defect led to a lower form of the cell.", "r²SCAN": 0.24, "HSE06": 0.08, "DD-PBE0": -0.32, "HISS": -0.1, "HSE06, relaxed": 0.04}, {"member": "cell 4, site 123 (Sn2Zn)", "r²SCAN": -0.05, "HSE06": -0.28, "DD-PBE0": -0.71, "HISS": -0.56, "HSE06, relaxed": -0.31}, {"member": "cell 5, site 86 (SnZn3)", "r²SCAN": -0.44, "HSE06": -0.68, "DD-PBE0": -1.11, "HISS": -1.02, "HSE06, relaxed": -0.71}, {"member": "cell 5, site 91 (Zn4)", "r²SCAN": -0.23, "HSE06": -0.48, "DD-PBE0": -0.94, "HISS": -0.87}, {"member": "cell 6, site 154 (SnZn3)", "r²SCAN": 0.5, "HSE06": 0.27, "DD-PBE0": -0.17, "HISS": -0.03, "HSE06, relaxed": 0.24}, {"member": "cell 6, site 159 (SnZn3)", "r²SCAN": 0.01, "HSE06": -0.19, "DD-PBE0": -0.64, "HISS": -0.53, "HSE06, relaxed": -0.24}]}, {"quantity": "the level (+2/0) from the conduction edge with both charges at the chosen site, before any settling elsewhere, in eV", "methods_and_checks": ["Plane-wave PAW DFT, in periodic amorphous cells of 52 to 72 metal atoms that a learned potential quenched and r²SCAN relaxed. r²SCAN found the structures, and the hybrids are single points there. DD-PBE0 has 1/ε∞ of exact exchange, and HISS is a double range-separated hybrid. \"HSE06, relaxed\" is no single point, but has each structure converged again in HSE06. At each charge DFT relaxed starting structures about the site, and for a full shell that stayed there a learned potential proposed more. The lowest form at the site was taken, which needn't be the lowest in the cell. Where hops were searched, it then settled, step by step, into any lower minimum that it reaches with its electrons kept, either over less than 0.2 eV or, if that minimum is no hop away, by a way no higher than its lowest hop. Values are for the settled form unless they say otherwise. A vacancy lies at that O site of the perfect film which is left over when all O are matched to those by the least movement, so it can move while trapped electrons stay on some of the same metals. An ionised one often settles at another site, and its main level then includes that move. Annealing, which wasn't done, would let an ionised one find lower sites and the glass close up further about it, and so raise its levels. Where no other start held two electrons, some moved metals or an O by 1 to 3 Å to make room for them, and how fast such a form arises is unknown. A formation energy has the Fermi level at the conduction edge, counts O from ½O₂ and H from ½H₂ at rest, and has Kumagai and Oba's correction for a charge's images. A level (q/q′) is the Fermi level at which those charges tie. Levels are counted from the same method's conduction edge in the perfect cell, with its atoms at rest, so a negative one is in the gap and a positive one in the band. A site that has no such form, as one that traps nothing, has no value. A random sample of defects was repeated, across some tens of amorphous oxides of In or Sn with various other cations. From each method's conduction edge, 136 levels lay on average 0.53 eV higher in r²SCAN than in the RPA with G₀W₀'s edge, and 0.38 higher in HSE06 (20 and 14% of G₀W₀'s gap). DD-PBE0's and HISS's differed from the RPA's by 2 and 4% of it (root mean squares), though their gaps are 19 and 23% wider. None of those was a one-electron level, or that of a hydroxyl's own search. Shallow forms may ionise in a larger cell. Nothing that this method gives for defects in this film has been checked against measurements. Against six measured amorphous oxides with Sn or Mg, HSE06's gaps were on average 31% too narrow, and HISS's and DD-PBE0's 12 and 15% off (root mean squares). What follows is of the same method in oxides of In, Ga and Zn alone. We found no measured thermodynamic level or formation energy of this defect in an amorphous film, so those and their trends with composition are unchecked. In crystalline ZnO, each method makes the vacancy deep, with no stable +1 charge, as is observed. Its filled level's depth there was 32% (1.0 eV) less than its absorption peak's energy in HSE06, which misses our bar of 0.8 eV, and 9 to 11% less in DD-PBE0 and HISS. With no bar set, 53 neutral vacancies' filled levels in amorphous InGaZnO₄ were compared with the mean optical depths of states in two sorts of transistor, which were put down to vacancies only by comparison with DFT. On average HSE06's were 17 and 31% too shallow, DD-PBE0's 36 and 13% too deep, and HISS's within 15%. HSE06's gap of amorphous InGaZnO₄ is 21% under measured ones, and DD-PBE0's and HISS's are 8 to 9% over."], "members": [{"member": "cell 1, site 70 (Sn2Zn)", "r²SCAN": -0.56, "HSE06": -0.71, "DD-PBE0": -1.13, "HISS": -0.92, "HSE06, relaxed": -0.76}, {"member": "cell 1, site 97 (AlSnZn)", "r²SCAN": 0.36, "HSE06": 0.17, "DD-PBE0": -0.27, "HISS": -0.09, "HSE06, relaxed": 0.12}, {"member": "cell 2, site 161 (SnZn2)", "r²SCAN": 0.15, "HSE06": -0.09, "DD-PBE0": -0.52, "HISS": -0.38, "HSE06, relaxed": -0.15}, {"member": "cell 2, site 76 (AlSnZn2)", "r²SCAN": -0.06, "HSE06": -0.28, "DD-PBE0": -0.72, "HISS": -0.53, "HSE06, relaxed": -0.33}, {"member": "cell 3, site 139 (Sn2Zn)", "r²SCAN": -0.39, "HSE06": -0.64, "DD-PBE0": -1.08, "HISS": -0.93, "HSE06, relaxed": -0.68}, {"member": "cell 3, site 76 (Sn3Zn)", "r²SCAN": -0.23, "HSE06": -0.46, "DD-PBE0": -0.89, "HISS": -0.75}, {"member": "cell 4, site 122 (SnZn3)", "note": "Its defect led to a lower form of the cell.", "r²SCAN": 0.17, "HSE06": -0.02, "DD-PBE0": -0.45, "HISS": -0.28, "HSE06, relaxed": -0.06}, {"member": "cell 4, site 123 (Sn2Zn)", "HSE06": -0.71, "DD-PBE0": -1.16, "HISS": -1.06, "HSE06, relaxed": -0.74}, {"member": "cell 5, site 86 (SnZn3)", "r²SCAN": -0.65, "HSE06": -0.91, "DD-PBE0": -1.36, "HISS": -1.31, "HSE06, relaxed": -0.95}, {"member": "cell 5, site 91 (Zn4)", "r²SCAN": 0.17, "HSE06": -0.11, "DD-PBE0": -0.58, "HISS": -0.56, "HSE06, relaxed": -0.12}, {"member": "cell 6, site 154 (SnZn3)", "r²SCAN": -0.07, "HSE06": -0.28, "DD-PBE0": -0.72, "HISS": -0.62, "HSE06, relaxed": -0.31}, {"member": "cell 6, site 159 (SnZn3)", "r²SCAN": -0.05, "HSE06": -0.27, "DD-PBE0": -0.7, "HISS": -0.6, "HSE06, relaxed": -0.32}]}, {"quantity": "the formation energy at charge +2, in eV", "methods_and_checks": ["Plane-wave PAW DFT, in periodic amorphous cells of 52 to 72 metal atoms that a learned potential quenched and r²SCAN relaxed. r²SCAN found the structures, and the hybrids are single points there. DD-PBE0 has 1/ε∞ of exact exchange, and HISS is a double range-separated hybrid. \"HSE06, relaxed\" is no single point, but has each structure converged again in HSE06. At each charge DFT relaxed starting structures about the site, and for a full shell that stayed there a learned potential proposed more. The lowest form at the site was taken, which needn't be the lowest in the cell. Where hops were searched, it then settled, step by step, into any lower minimum that it reaches with its electrons kept, either over less than 0.2 eV or, if that minimum is no hop away, by a way no higher than its lowest hop. Values are for the settled form unless they say otherwise. A vacancy lies at that O site of the perfect film which is left over when all O are matched to those by the least movement, so it can move while trapped electrons stay on some of the same metals. An ionised one often settles at another site, and its main level then includes that move. Annealing, which wasn't done, would let an ionised one find lower sites and the glass close up further about it, and so raise its levels. Where no other start held two electrons, some moved metals or an O by 1 to 3 Å to make room for them, and how fast such a form arises is unknown. A formation energy has the Fermi level at the conduction edge, counts O from ½O₂ and H from ½H₂ at rest, and has Kumagai and Oba's correction for a charge's images. A level (q/q′) is the Fermi level at which those charges tie. Levels are counted from the same method's conduction edge in the perfect cell, with its atoms at rest, so a negative one is in the gap and a positive one in the band. A site that has no such form, as one that traps nothing, has no value. A random sample of defects was repeated, across some tens of amorphous oxides of In or Sn with various other cations. From each method's conduction edge, 136 levels lay on average 0.53 eV higher in r²SCAN than in the RPA with G₀W₀'s edge, and 0.38 higher in HSE06 (20 and 14% of G₀W₀'s gap). DD-PBE0's and HISS's differed from the RPA's by 2 and 4% of it (root mean squares), though their gaps are 19 and 23% wider. None of those was a one-electron level, or that of a hydroxyl's own search. Shallow forms may ionise in a larger cell. Nothing that this method gives for defects in this film has been checked against measurements. Against six measured amorphous oxides with Sn or Mg, HSE06's gaps were on average 31% too narrow, and HISS's and DD-PBE0's 12 and 15% off (root mean squares). What follows is of the same method in oxides of In, Ga and Zn alone. We found no measured thermodynamic level or formation energy of this defect in an amorphous film, so those and their trends with composition are unchecked. In crystalline ZnO, each method makes the vacancy deep, with no stable +1 charge, as is observed. Its filled level's depth there was 32% (1.0 eV) less than its absorption peak's energy in HSE06, which misses our bar of 0.8 eV, and 9 to 11% less in DD-PBE0 and HISS. With no bar set, 53 neutral vacancies' filled levels in amorphous InGaZnO₄ were compared with the mean optical depths of states in two sorts of transistor, which were put down to vacancies only by comparison with DFT. On average HSE06's were 17 and 31% too shallow, DD-PBE0's 36 and 13% too deep, and HISS's within 15%. HSE06's gap of amorphous InGaZnO₄ is 21% under measured ones, and DD-PBE0's and HISS's are 8 to 9% over."], "members": [{"member": "cell 1, site 70 (Sn2Zn)", "note": "Its own metals are SnZn3.", "r²SCAN": 2.95, "HSE06": 3.14, "DD-PBE0": 4.08, "HISS": 4.05, "HSE06, relaxed": 3.2}, {"member": "cell 1, site 97 (AlSnZn)", "r²SCAN": 3.43, "HSE06": 3.58, "DD-PBE0": 4.51, "HISS": 4.44, "HSE06, relaxed": 3.68}, {"member": "cell 2, site 161 (SnZn2)", "r²SCAN": 2.92, "HSE06": 3.16, "DD-PBE0": 4.09, "HISS": 4.12, "HSE06, relaxed": 3.26}, {"member": "cell 2, site 76 (AlSnZn2)", "note": "Its own metals are AlSnZn.", "r²SCAN": 2.79, "HSE06": 2.99, "DD-PBE0": 3.89, "HISS": 3.77, "HSE06, relaxed": 3.09}, {"member": "cell 3, site 139 (Sn2Zn)", "r²SCAN": 3.89, "HSE06": 4.14, "DD-PBE0": 5.08, "HISS": 5.08, "HSE06, relaxed": 4.25}, {"member": "cell 3, site 76 (Sn3Zn)", "r²SCAN": 3.83, "HSE06": 4.01, "DD-PBE0": 4.92, "HISS": 4.85, "HSE06, relaxed": 4.08}, {"member": "cell 4, site 122 (SnZn3)", "note": "Its defect led to a lower form of the cell.", "r²SCAN": 3.31, "HSE06": 3.55, "DD-PBE0": 4.51, "HISS": 4.62, "HSE06, relaxed": 3.61}, {"member": "cell 4, site 123 (Sn2Zn)", "r²SCAN": 4.62, "HSE06": 4.86, "DD-PBE0": 5.85, "HISS": 6.05, "HSE06, relaxed": 4.92}, {"member": "cell 5, site 86 (SnZn3)", "r²SCAN": 5.25, "HSE06": 5.53, "DD-PBE0": 6.51, "HISS": 6.71, "HSE06, relaxed": 5.61}, {"member": "cell 5, site 91 (Zn4)", "r²SCAN": 3.09, "HSE06": 3.44, "DD-PBE0": 4.44, "HISS": 4.64, "HSE06, relaxed": 3.46}, {"member": "cell 6, site 154 (SnZn3)", "r²SCAN": 3.25, "HSE06": 3.44, "DD-PBE0": 4.4, "HISS": 4.48, "HSE06, relaxed": 3.51}, {"member": "cell 6, site 159 (SnZn3)", "r²SCAN": 3.95, "HSE06": 4.23, "DD-PBE0": 5.2, "HISS": 5.4, "HSE06, relaxed": 4.3}], "agreement": {"margin": 0.05, "all methods": {"on_each_member's_sign": {"agree": 12, "disagree": 0}, "on_each_pair's_order": {"agree": 59, "disagree": 3, "too_close_to_tell": 4}}, "HSE06 against r²SCAN": {"on_each_member's_sign": {"agree": 12, "disagree": 0}, "on_each_pair's_order": {"agree": 63, "disagree": 0, "too_close_to_tell": 3}, "mean_difference": 0.233, "mean_absolute_difference_as_percent_of_the_mean_size": 6.4, "mean_absolute_difference_in_changes_between_members_as_percent_of_their_mean_size": 7.5}, "DD-PBE0 against r²SCAN": {"on_each_member's_sign": {"agree": 12, "disagree": 0}, "on_each_pair's_order": {"agree": 63, "disagree": 0, "too_close_to_tell": 3}, "mean_difference": 1.18, "mean_absolute_difference_as_percent_of_the_mean_size": 32.8, "mean_absolute_difference_in_changes_between_members_as_percent_of_their_mean_size": 11.3}, "HISS against r²SCAN": {"on_each_member's_sign": {"agree": 12, "disagree": 0}, "on_each_pair's_order": {"agree": 60, "disagree": 3, "too_close_to_tell": 3}, "mean_difference": 1.24, "mean_absolute_difference_as_percent_of_the_mean_size": 34.5, "mean_absolute_difference_in_changes_between_members_as_percent_of_their_mean_size": 27.8}, "HSE06, relaxed against r²SCAN": {"on_each_member's_sign": {"agree": 12, "disagree": 0}, "on_each_pair's_order": {"agree": 63, "disagree": 0, "too_close_to_tell": 3}, "mean_difference": 0.307, "mean_absolute_difference_as_percent_of_the_mean_size": 8.5, "mean_absolute_difference_in_changes_between_members_as_percent_of_their_mean_size": 6.6}}}, {"quantity": "the formation energy at charge 0, in eV", "methods_and_checks": ["Plane-wave PAW DFT, in periodic amorphous cells of 52 to 72 metal atoms that a learned potential quenched and r²SCAN relaxed. r²SCAN found the structures, and the hybrids are single points there. DD-PBE0 has 1/ε∞ of exact exchange, and HISS is a double range-separated hybrid. \"HSE06, relaxed\" is no single point, but has each structure converged again in HSE06. At each charge DFT relaxed starting structures about the site, and for a full shell that stayed there a learned potential proposed more. The lowest form at the site was taken, which needn't be the lowest in the cell. Where hops were searched, it then settled, step by step, into any lower minimum that it reaches with its electrons kept, either over less than 0.2 eV or, if that minimum is no hop away, by a way no higher than its lowest hop. Values are for the settled form unless they say otherwise. A vacancy lies at that O site of the perfect film which is left over when all O are matched to those by the least movement, so it can move while trapped electrons stay on some of the same metals. An ionised one often settles at another site, and its main level then includes that move. Annealing, which wasn't done, would let an ionised one find lower sites and the glass close up further about it, and so raise its levels. Where no other start held two electrons, some moved metals or an O by 1 to 3 Å to make room for them, and how fast such a form arises is unknown. A formation energy has the Fermi level at the conduction edge, counts O from ½O₂ and H from ½H₂ at rest, and has Kumagai and Oba's correction for a charge's images. A level (q/q′) is the Fermi level at which those charges tie. Levels are counted from the same method's conduction edge in the perfect cell, with its atoms at rest, so a negative one is in the gap and a positive one in the band. A site that has no such form, as one that traps nothing, has no value. A random sample of defects was repeated, across some tens of amorphous oxides of In or Sn with various other cations. From each method's conduction edge, 136 levels lay on average 0.53 eV higher in r²SCAN than in the RPA with G₀W₀'s edge, and 0.38 higher in HSE06 (20 and 14% of G₀W₀'s gap). DD-PBE0's and HISS's differed from the RPA's by 2 and 4% of it (root mean squares), though their gaps are 19 and 23% wider. None of those was a one-electron level, or that of a hydroxyl's own search. Shallow forms may ionise in a larger cell. Nothing that this method gives for defects in this film has been checked against measurements. Against six measured amorphous oxides with Sn or Mg, HSE06's gaps were on average 31% too narrow, and HISS's and DD-PBE0's 12 and 15% off (root mean squares). What follows is of the same method in oxides of In, Ga and Zn alone. We found no measured thermodynamic level or formation energy of this defect in an amorphous film, so those and their trends with composition are unchecked. In crystalline ZnO, each method makes the vacancy deep, with no stable +1 charge, as is observed. Its filled level's depth there was 32% (1.0 eV) less than its absorption peak's energy in HSE06, which misses our bar of 0.8 eV, and 9 to 11% less in DD-PBE0 and HISS. With no bar set, 53 neutral vacancies' filled levels in amorphous InGaZnO₄ were compared with the mean optical depths of states in two sorts of transistor, which were put down to vacancies only by comparison with DFT. On average HSE06's were 17 and 31% too shallow, DD-PBE0's 36 and 13% too deep, and HISS's within 15%. HSE06's gap of amorphous InGaZnO₄ is 21% under measured ones, and DD-PBE0's and HISS's are 8 to 9% over."], "members": [{"member": "cell 1, site 70 (Sn2Zn)", "r²SCAN": 3.31, "HSE06": 3.07, "DD-PBE0": 3.11, "HISS": 3.29, "HSE06, relaxed": 3.08}, {"member": "cell 1, site 97 (AlSnZn)", "r²SCAN": 4.15, "HSE06": 3.91, "DD-PBE0": 3.97, "HISS": 4.26, "HSE06, relaxed": 3.91}, {"member": "cell 2, site 161 (SnZn2)", "r²SCAN": 3.22, "HSE06": 2.97, "DD-PBE0": 3.04, "HISS": 3.36, "HSE06, relaxed": 2.97}, {"member": "cell 2, site 76 (AlSnZn2)", "note": "Its own metals are SnZn2.", "r²SCAN": 2.98, "HSE06": 2.81, "DD-PBE0": 2.87, "HISS": 3.18, "HSE06, relaxed": 2.81}, {"member": "cell 3, site 139 (Sn2Zn)", "r²SCAN": 3.1, "HSE06": 2.86, "DD-PBE0": 2.93, "HISS": 3.22, "HSE06, relaxed": 2.88}, {"member": "cell 3, site 76 (Sn3Zn)", "r²SCAN": 3.37, "HSE06": 3.1, "DD-PBE0": 3.14, "HISS": 3.34, "HSE06, relaxed": 3.11}, {"member": "cell 4, site 122 (SnZn3)", "note": "Its defect led to a lower form of the cell.", "r²SCAN": 3.65, "HSE06": 3.5, "DD-PBE0": 3.62, "HISS": 4.06, "HSE06, relaxed": 3.48}, {"member": "cell 4, site 123 (Sn2Zn)", "r²SCAN": 3.64, "HSE06": 3.44, "DD-PBE0": 3.53, "HISS": 3.92, "HSE06, relaxed": 3.43}, {"member": "cell 5, site 86 (SnZn3)", "r²SCAN": 3.94, "HSE06": 3.71, "DD-PBE0": 3.78, "HISS": 4.1, "HSE06, relaxed": 3.72}, {"member": "cell 5, site 91 (Zn4)", "r²SCAN": 3.44, "HSE06": 3.23, "DD-PBE0": 3.28, "HISS": 3.52, "HSE06, relaxed": 3.22}, {"member": "cell 6, site 154 (SnZn3)", "r²SCAN": 3.12, "HSE06": 2.88, "DD-PBE0": 2.95, "HISS": 3.24, "HSE06, relaxed": 2.88}, {"member": "cell 6, site 159 (SnZn3)", "r²SCAN": 3.84, "HSE06": 3.69, "DD-PBE0": 3.79, "HISS": 4.21, "HSE06, relaxed": 3.67}], "agreement": {"margin": 0.05, "all methods": {"on_each_member's_sign": {"agree": 12, "disagree": 0}, "on_each_pair's_order": {"agree": 56, "disagree": 2, "too_close_to_tell": 8}}, "HSE06 against r²SCAN": {"on_each_member's_sign": {"agree": 12, "disagree": 0}, "on_each_pair's_order": {"agree": 61, "disagree": 0, "too_close_to_tell": 5}, "mean_difference": -0.216, "mean_absolute_difference_as_percent_of_the_mean_size": 6.2, "mean_absolute_difference_in_changes_between_members_as_percent_of_their_mean_size": 10.5}, "DD-PBE0 against r²SCAN": {"on_each_member's_sign": {"agree": 12, "disagree": 0}, "on_each_pair's_order": {"agree": 62, "disagree": 0, "too_close_to_tell": 4}, "mean_difference": -0.146, "mean_absolute_difference_as_percent_of_the_mean_size": 4.2, "mean_absolute_difference_in_changes_between_members_as_percent_of_their_mean_size": 15.4}, "HISS against r²SCAN": {"on_each_member's_sign": {"agree": 12, "disagree": 0}, "on_each_pair's_order": {"agree": 56, "disagree": 2, "too_close_to_tell": 8}, "mean_difference": 0.162, "mean_absolute_difference_as_percent_of_the_mean_size": 4.9, "mean_absolute_difference_in_changes_between_members_as_percent_of_their_mean_size": 36.1}, "HSE06, relaxed against r²SCAN": {"on_each_member's_sign": {"agree": 12, "disagree": 0}, "on_each_pair's_order": {"agree": 62, "disagree": 0, "too_close_to_tell": 4}, "mean_difference": -0.217, "mean_absolute_difference_as_percent_of_the_mean_size": 6.2, "mean_absolute_difference_in_changes_between_members_as_percent_of_their_mean_size": 8.3}}}, {"quantity": "the barrier of the lowest hop found at charge +2 (the vacancy moves), in eV", "methods_and_checks": ["Plane-wave PAW DFT, in periodic amorphous cells of 52 to 72 metal atoms that a learned potential quenched and r²SCAN relaxed. r²SCAN found the structures, and the hybrids are single points there. DD-PBE0 has 1/ε∞ of exact exchange, and HISS is a double range-separated hybrid. \"HSE06, relaxed\" is no single point, but has each structure converged again in HSE06. At each charge DFT relaxed starting structures about the site, and for a full shell that stayed there a learned potential proposed more. The lowest form at the site was taken, which needn't be the lowest in the cell. Where hops were searched, it then settled, step by step, into any lower minimum that it reaches with its electrons kept, either over less than 0.2 eV or, if that minimum is no hop away, by a way no higher than its lowest hop. Values are for the settled form unless they say otherwise. A vacancy lies at that O site of the perfect film which is left over when all O are matched to those by the least movement, so it can move while trapped electrons stay on some of the same metals. An ionised one often settles at another site, and its main level then includes that move. Annealing, which wasn't done, would let an ionised one find lower sites and the glass close up further about it, and so raise its levels. Where no other start held two electrons, some moved metals or an O by 1 to 3 Å to make room for them, and how fast such a form arises is unknown. A hop moves an O or H by over 1.5 Å to another site, or changes what an H is bonded to. It keeps any trapped electrons at every minimum and saddle on its way, and in r²SCAN has a barrier back of at least 0.15 eV. Its barrier is r²SCAN's highest saddle over the start, with no zero-point energy or correction for images. Where it has several, those within 0.1 eV of that one were tested too, and some lower ones, as where its prefactor is large. Its rate adds the waiting time over any of them that lengthens the wait by a quarter or more in some method. An untested one may still be the slowest. A rate is along that one way, and counts no time in any minimum but the start. A hop's end may fall further. A single hop may be undone, so these aren't the activation energies of diffusion. A hop is a site's lowest of its sort in r²SCAN, even where the defect would sooner ionise. A site has no value where none of that sort was converged, and may have none where its search suggests a lower one, so those that have one needn't be typical. Nor has it one in a method in which the hop is shallow, with a filled level at its start or a counted saddle over the conduction edge or within 0.3 eV of it. A random sample of defects was repeated, across some tens of amorphous oxides of In or Sn with various other cations. Against the RPA at the same structures, 227 barriers differed by 14% of their mean in r²SCAN, 8% in HSE06, 7% in DD-PBE0 and 18% in HISS (root mean squares). On average r²SCAN's were 7% lower, and HISS's 7% higher. The following tests are of the same methods in amorphous In–Ga–Zn oxides, and not in this film. Converged again in cells eight times as large, in r²SCAN at the lower cutoff, 61 barriers moved by 0.10 eV (root mean square; 12% of their mean), and most where the defect rearranges the film widely. Nine more had saddles whose filled level lay over r²SCAN's conduction edge or within 0.3 eV of it, and at least four of those ionised. Even with their electrons kept at the defect, the nine fell by 25% on average (17% in HSE06 at those structures), and two by over 75%. Nothing that this method gives for defects in this film has been checked against measurements. Against six measured amorphous oxides with Sn or Mg, HSE06's gaps were on average 31% too narrow, and HISS's and DD-PBE0's 12 and 15% off (root mean squares). What follows is of the same method in oxides of In, Ga and Zn alone. We found no measured barrier or rate that is known to be this defect's, so these values are unchecked. Models of films' anneals and transistors' drift that were built on like calculations have missed their tests against measurements."], "members": [{"member": "cell 1, site 70 (Sn2Zn)", "note": "Its own metals are SnZn3.", "r²SCAN": 0.95, "HSE06": 0.95, "DD-PBE0": 0.99, "HISS": 1.14, "HSE06, relaxed": 0.97}, {"member": "cell 1, site 97 (AlSnZn)", "r²SCAN": 0.86, "HSE06": 0.81, "DD-PBE0": 0.81, "HISS": 0.82, "HSE06, relaxed": 0.8}, {"member": "cell 2, site 161 (SnZn2)", "r²SCAN": 1.57, "HSE06": 1.66, "DD-PBE0": 1.71, "HISS": 1.84, "HSE06, relaxed": 1.66}, {"member": "cell 2, site 76 (AlSnZn2)", "note": "Its own metals are AlSnZn.", "r²SCAN": 0.72, "HSE06": 0.78, "DD-PBE0": 0.83, "HISS": 0.95, "HSE06, relaxed": 0.78}, {"member": "cell 3, site 139 (Sn2Zn)", "r²SCAN": 0.28, "HSE06": 0.29, "DD-PBE0": 0.32, "HISS": 0.46, "HSE06, relaxed": 0.28}, {"member": "cell 3, site 76 (Sn3Zn)", "r²SCAN": 0.32, "HSE06": 0.29, "DD-PBE0": 0.3, "HISS": 0.31, "HSE06, relaxed": 0.3}, {"member": "cell 4, site 122 (SnZn3)", "note": "Its defect led to a lower form of the cell.", "r²SCAN": 0.22, "HSE06": 0.24, "DD-PBE0": 0.26, "HISS": 0.29, "HSE06, relaxed": 0.24}, {"member": "cell 4, site 123 (Sn2Zn)", "r²SCAN": 0.43, "HSE06": 0.44, "DD-PBE0": 0.46, "HISS": 0.5, "HSE06, relaxed": 0.44}, {"member": "cell 5, site 86 (SnZn3)", "HSE06, relaxed": 0.5}, {"member": "cell 5, site 91 (Zn4)", "r²SCAN": 0.53, "HSE06": 0.6, "DD-PBE0": 0.61, "HISS": 0.64, "HSE06, relaxed": 0.62}, {"member": "cell 6, site 154 (SnZn3)", "r²SCAN": 0.37, "HSE06": 0.52, "DD-PBE0": 0.55, "HISS": 0.6, "HSE06, relaxed": 0.53}, {"member": "cell 6, site 159 (SnZn3)", "r²SCAN": 0.61, "HSE06": 0.75, "DD-PBE0": 0.81, "HISS": 0.95, "HSE06, relaxed": 0.73}]}, {"quantity": "the barrier of the lowest hop found at charge 0 (the vacancy moves), in eV", "methods_and_checks": ["Plane-wave PAW DFT, in periodic amorphous cells of 52 to 72 metal atoms that a learned potential quenched and r²SCAN relaxed. r²SCAN found the structures, and the hybrids are single points there. DD-PBE0 has 1/ε∞ of exact exchange, and HISS is a double range-separated hybrid. \"HSE06, relaxed\" is no single point, but has each structure converged again in HSE06. At each charge DFT relaxed starting structures about the site, and for a full shell that stayed there a learned potential proposed more. The lowest form at the site was taken, which needn't be the lowest in the cell. Where hops were searched, it then settled, step by step, into any lower minimum that it reaches with its electrons kept, either over less than 0.2 eV or, if that minimum is no hop away, by a way no higher than its lowest hop. Values are for the settled form unless they say otherwise. A vacancy lies at that O site of the perfect film which is left over when all O are matched to those by the least movement, so it can move while trapped electrons stay on some of the same metals. An ionised one often settles at another site, and its main level then includes that move. Annealing, which wasn't done, would let an ionised one find lower sites and the glass close up further about it, and so raise its levels. Where no other start held two electrons, some moved metals or an O by 1 to 3 Å to make room for them, and how fast such a form arises is unknown. A hop moves an O or H by over 1.5 Å to another site, or changes what an H is bonded to. It keeps any trapped electrons at every minimum and saddle on its way, and in r²SCAN has a barrier back of at least 0.15 eV. Its barrier is r²SCAN's highest saddle over the start, with no zero-point energy or correction for images. Where it has several, those within 0.1 eV of that one were tested too, and some lower ones, as where its prefactor is large. Its rate adds the waiting time over any of them that lengthens the wait by a quarter or more in some method. An untested one may still be the slowest. A rate is along that one way, and counts no time in any minimum but the start. A hop's end may fall further. A single hop may be undone, so these aren't the activation energies of diffusion. A hop is a site's lowest of its sort in r²SCAN, even where the defect would sooner ionise. A site has no value where none of that sort was converged, and may have none where its search suggests a lower one, so those that have one needn't be typical. Nor has it one in a method in which the hop is shallow, with a filled level at its start or a counted saddle over the conduction edge or within 0.3 eV of it. A random sample of defects was repeated, across some tens of amorphous oxides of In or Sn with various other cations. Against the RPA at the same structures, 227 barriers differed by 14% of their mean in r²SCAN, 8% in HSE06, 7% in DD-PBE0 and 18% in HISS (root mean squares). On average r²SCAN's were 7% lower, and HISS's 7% higher. The following tests are of the same methods in amorphous In–Ga–Zn oxides, and not in this film. Converged again in cells eight times as large, in r²SCAN at the lower cutoff, 61 barriers moved by 0.10 eV (root mean square; 12% of their mean), and most where the defect rearranges the film widely. Nine more had saddles whose filled level lay over r²SCAN's conduction edge or within 0.3 eV of it, and at least four of those ionised. Even with their electrons kept at the defect, the nine fell by 25% on average (17% in HSE06 at those structures), and two by over 75%. Nothing that this method gives for defects in this film has been checked against measurements. Against six measured amorphous oxides with Sn or Mg, HSE06's gaps were on average 31% too narrow, and HISS's and DD-PBE0's 12 and 15% off (root mean squares). What follows is of the same method in oxides of In, Ga and Zn alone. We found no measured barrier or rate that is known to be this defect's, so these values are unchecked. Models of films' anneals and transistors' drift that were built on like calculations have missed their tests against measurements."], "members": [{"member": "cell 1, site 70 (Sn2Zn)", "r²SCAN": 0.75, "HSE06": 0.79, "DD-PBE0": 0.83, "HISS": 1.0, "HSE06, relaxed": 0.79}, {"member": "cell 1, site 97 (AlSnZn)", "note": "In r²SCAN it would probably ionise first.", "HSE06": 1.42, "DD-PBE0": 1.53, "HISS": 1.72}, {"member": "cell 2, site 76 (AlSnZn2)", "note": "Its own metals are SnZn2. In r²SCAN it would probably ionise first.", "r²SCAN": 2.22, "HSE06": 2.49, "DD-PBE0": 2.61, "HISS": 2.88, "HSE06, relaxed": 2.47}, {"member": "cell 3, site 139 (Sn2Zn)", "r²SCAN": 0.99, "HSE06": 1.04, "DD-PBE0": 1.08, "HISS": 1.18, "HSE06, relaxed": 1.03}, {"member": "cell 3, site 76 (Sn3Zn)", "note": "In r²SCAN it would probably ionise first.", "r²SCAN": 1.54, "HSE06": 1.66, "DD-PBE0": 1.72, "HISS": 1.89, "HSE06, relaxed": 1.65}, {"member": "cell 4, site 122 (SnZn3)", "note": "Its defect led to a lower form of the cell. In r²SCAN it would probably ionise first.", "DD-PBE0": 0.72, "HISS": 0.85}, {"member": "cell 4, site 123 (Sn2Zn)", "HSE06": 1.64, "DD-PBE0": 1.75, "HISS": 1.97, "HSE06, relaxed": 1.68}, {"member": "cell 5, site 86 (SnZn3)", "r²SCAN": 1.21, "HSE06": 1.55, "DD-PBE0": 1.74, "HISS": 2.17, "HSE06, relaxed": 1.54}, {"member": "cell 5, site 91 (Zn4)", "note": "In r²SCAN it would probably ionise first.", "HSE06": 1.63, "DD-PBE0": 1.82, "HISS": 2.24, "HSE06, relaxed": 1.63}, {"member": "cell 6, site 154 (SnZn3)", "note": "In r²SCAN it would probably ionise first.", "r²SCAN": 1.07, "HSE06": 1.11, "DD-PBE0": 1.14, "HISS": 1.21, "HSE06, relaxed": 1.11}, {"member": "cell 6, site 159 (SnZn3)", "note": "In r²SCAN it would probably ionise first.", "DD-PBE0": 1.44}], "agreement": {"margin": 0.05, "all methods": {"on_each_member's_sign": {"agree": 10, "disagree": 0}, "on_each_pair's_order": {"agree": 39, "disagree": 2, "too_close_to_tell": 4}}, "HISS against DD-PBE0": {"on_each_member's_sign": {"agree": 10, "disagree": 0}, "on_each_pair's_order": {"agree": 41, "disagree": 0, "too_close_to_tell": 4}, "mean_difference": 0.217, "mean_absolute_difference_as_percent_of_the_mean_size": 14.5, "mean_absolute_difference_in_changes_between_members_as_percent_of_their_mean_size": 21.7}, "HSE06 against DD-PBE0": {"on_each_member's_sign": {"agree": 9, "disagree": 0}, "on_each_pair's_order": {"agree": 31, "disagree": 0, "too_close_to_tell": 5}, "mean_difference": -0.0989, "mean_absolute_difference_as_percent_of_the_mean_size": 6.3, "mean_absolute_difference_in_changes_between_members_as_percent_of_their_mean_size": 12.1}, "HSE06, relaxed against DD-PBE0": {"on_each_member's_sign": {"agree": 8, "disagree": 0}, "on_each_pair's_order": {"agree": 23, "disagree": 0, "too_close_to_tell": 5}, "mean_difference": -0.0987, "mean_absolute_difference_as_percent_of_the_mean_size": 6.2, "mean_absolute_difference_in_changes_between_members_as_percent_of_their_mean_size": 12.3}, "r²SCAN against DD-PBE0": {"on_each_member's_sign": {"agree": 6, "disagree": 0}, "on_each_pair's_order": {"agree": 14, "disagree": 0, "too_close_to_tell": 1}, "mean_difference": -0.223, "mean_absolute_difference_as_percent_of_the_mean_size": 14.7, "mean_absolute_difference_in_changes_between_members_as_percent_of_their_mean_size": 29.0}}}]}